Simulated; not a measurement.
{"formula": "Sc3IrO7", "space_group": "C222_1", "property": "electronic permittivity and Born charges", "method": {"name": "HSE06 perturbation theory, with the ions held, on the structure from r²SCAN, in its magnetic order", "program": "dft", "known_error": "In our tests of HSE06 on 15 magnetic insulators, beside four in which it gave no value or didn't finish, the electronic permittivity was typically 6% from the measured one, and no crystal's mean error was much over 10%, except in two compounds of Eu, whose values were 20 and 51% too high, but no tested crystal had a moment on a 4d or 5d metal."}, "notes": ["The indices and the reflectance, at normal incidence, hold well below the gap and above the vibrations, and the polarisability is by Clausius and Mossotti's relation. A single permittivity is a mean over directions, and the single index and the reflectance follow from the mean electronic permittivity. The principal indices are listed lowest first, and the birefringence is their spread.", "Tensors have x along a and y in the plane of a and b, and a Born tensor is that of the atom at its site's listed position, with a row for each direction of the field. An element's sites are numbered in the structure's order.", "The structure's stability wasn't tested in HSE06.", "The values leave out spin–orbit coupling.", "The remaining notes are on the crystal's structure and ground state.", "The magnetic orders were compared without spin–orbit coupling, which is strong on Ir, and can change which is lowest.", "r²SCAN can choose the wrong magnetic order, or give one to a crystal that really has none."], "caution": "Some of these results are doubtful; see the notes after them.", "values": {"electronic_permittivity": 5.59, "refractive_index": 2.36, "principal_refractive_indices": [2.31, 2.383, 2.4], "birefringence": 0.091, "reflectance_below_the_gap": 0.165, "electronic_polarisability_Å3_per_formula_unit": 17.9, "electronic_permittivity_tensor": [[5.76, 0, 0], [0, 5.68, 0], [0, 0, 5.33]], "born_charges_e": [{"site": "Sc1", "mean": 3.83, "tensor": [[4.24, 0, 0], [0, 3.14, 0.15], [0, 0.06, 4.11]]}, {"site": "Sc2", "mean": 4.21, "tensor": [[3.93, -0.59, -0.25], [0.04, 4.97, 0.53], [-0.08, 0, 3.74]]}, {"site": "Ir", "mean": 5.67, "tensor": [[6.26, 0, 0], [0, 5.93, 0.63], [0, 1.64, 4.81]]}, {"site": "O1", "mean": -2.67, "tensor": [[-2.96, 0, 0.17], [0, -2.57, 0], [0.22, 0, -2.48]]}, {"site": "O2", "mean": -2.2, "tensor": [[-1.32, 0, 0.02], [0, -1.5, 0], [0, 0, -3.78]]}, {"site": "O3", "mean": -2.8, "tensor": [[-3.21, 0, 0.14], [0, -2.86, 0], [0.1, 0, -2.35]]}, {"site": "O4", "mean": -2.58, "tensor": [[-2.45, 1.33, -0.17], [1.62, -3.33, 0.18], [-0.43, 0.45, -1.97]]}, {"site": "O5", "mean": -2.54, "tensor": [[-2.98, 1.03, 0.12], [0.78, -2.72, -0.11], [0.32, -0.39, -1.92]]}]}, "structure": {"cell": {"a": 7.155, "b": 9.945, "c": 6.954}, "sites": [["Sc", "4a", 0.034, 0, 0], ["Sc", "8c", 0.2325, 0.2648, 0.7546], ["Ir", "4a", 0.5014, 0, 0], ["O", "4b", 0, 0.1316, 0.25], ["O", "4b", 0, 0.5849, 0.25], ["O", "4b", 0, 0.8605, 0.25], ["O", "8c", 0.1943, 0.3695, 0.0352], ["O", "8c", 0.2104, 0.3756, 0.4725]], "relaxed_in": "r²SCAN", "starting_structure": "a calculated one from the Alexandria database"}, "ground_state": {"method": "r²SCAN", "program": "dft", "energy_above_hull_meV_per_atom": 62, "magnetic_order": "antiferromagnetic"}, "notes_on_the_results": {"notes": ["Where the gap without exact exchange is narrow or closed, as it is here, HSE06's electronic permittivity can be far off.", "The remaining notes are on the crystal's structure and ground state.", "In a separate calculation of its elastic constants at 0 K, a strain lowered the structure's energy, so it came out mechanically unstable. These values are for it undistorted.", "The ground state's band edges weren't searched for again with spin–orbit coupling, so its gap with that may be too wide.", "Without a U, the gap in r²SCAN of a compound with moments on an open d shell can be several times too narrow.", "By the formula's charges, its Ir has four 5d electrons, and in an octahedron spin–orbit coupling usually leaves such an ion with no moment (J = 0). So the real crystal may well have no moments on Ir, and no order of them. In our tests K₂OsBr₆ and Ba₂YIrO₆ kept their moments even with the coupling, though both are really non-magnetic (Warzanowski et al., doi:10.1103/PhysRevB.108.125120, 2023; and Hammerath et al., arXiv:1707.06027, 2017)."]}, "run_times": {"this_property": ["HSE06 single point (44 atoms, 24 k-points, spin-polarised): 2.3 min on 16 vCPUs (AMD EPYC).", "HSE06 DFPT permittivity and Born charges with their ground state (44 atoms, 24 k-points, further k-points of its own for the field's response, spin-polarised): 17 min on 32 vCPUs (AMD EPYC).", "Together these used 9.6 vCPU-hours."]}}